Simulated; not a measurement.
{"formula": "Cs3Ca2I7", "space_group": "I4/mmm", "property": "refractive index and optical absorption", "method": {"name": "r²SCAN with spin–orbit coupling, by independent particles, with the shift that would give HSE06's gap without the coupling, and without excitons, local fields or phonons", "program": "dft", "known_error": "In our tests it missed 15 measured gaps of compounds of Tl, Pb or Bi by 0.4 eV on average, mostly too low, and eight refractive indices were 4% too high."}, "notes": ["Each transition is smeared by 0.1 eV, which limits how well an onset is placed.", "The onsets rest on HSE06's gap, which is too narrow in such halides, and leave out excitons, which lower a real edge and so take back part of that error. In our tests on five, that gap lay from 1.5 eV under the measured edge of absorption to 0.3 above it.", "The remaining notes are on the crystal's structure and ground state.", "The gap of a halide in r²SCAN+rVV10 is typically 25 to 35% too narrow, by our tests.", "With spin–orbit coupling a gap in r²SCAN+rVV10 is usually too narrow, so it needn't be nearer the real one than the gap without."], "values": {"refractive_index_at_long_wavelengths": 1.8, "electronic_permittivity": 3.25, "refractive_index_at_589_nm": 1.85, "birefringence_at_long_wavelengths": 0.006, "birefringence_at_589_nm": 0.007, "abbe_number": 25, "onset_of_direct_absorption_at_1_per_μm_eV": 4.93, "onset_above_band_gap_eV": 0.38, "onset_of_direct_absorption_at_10_per_μm_eV": 5.18, "direct_absorption_at_589_nm_per_μm": 0, "efficiency_of_an_ideal_solar_cell_0.5_μm_thick_by_direct_absorption_percent": 0.0}, "structure": {"cell": {"a": 6.083, "c": 31.029}, "sites": [["Cs", "2a", 0, 0, 0], ["Cs", "4e", 0, 0, 0.1796], ["Ca", "4e", 0, 0, 0.3996], ["I", "2b", 0, 0, 0.5], ["I", "4e", 0, 0, 0.3011], ["I", "8g", 0, 0.5, 0.0947]], "relaxed_in": "r²SCAN+rVV10", "starting_structure": "a calculated one from the Alexandria database"}, "ground_state": {"method": "r²SCAN+rVV10", "program": "dft", "energy_above_hull_meV_per_atom": 25, "magnetic_order": "none"}, "notes_on_the_results": {"notes": ["Every transition is moved up by 0.63 eV, which without the coupling would make the least direct gap 4.98 eV, as in HSE06. The coupling narrows r²SCAN's least direct gap by 0.32 eV, to 4.03 eV, which the shift makes 4.66 eV. It narrows r²SCAN's band gap by 0.18 eV, and the same change turns the 4.74 eV in HSE06 into 4.56 eV.", "The polarisations' onsets lie close together: their spread, from where one reaches 1 per μm to where all do, is 0.03 eV.", "Up to 12 eV, the mean ε₂, smoothed by 0.1 eV, has a peak of 5.3 at 8.1 eV.", "Without the coupling, by the same functional and shift, absorption would reach 1 per μm at 5.23 eV, which is 0.49 eV above its band gap of 4.74 eV; the index at 589 nm would be 1.84; the Abbe number would be 25.7; a film's efficiency would be 0.0%."]}, "run_times": {"this_property": ["r²SCAN single point, 2 runs (12 atoms): 14 s (25 k-points) and 22 s (72 k-points) on 4 vCPUs (Intel Xeon).", "r²SCAN single point with band energies, 3 runs (12 atoms, 25 k-points): from 23 s (bands at 14 k-points) to 30 s (bands at 26 k-points) on 4 vCPUs (Intel Xeon), summing to 80 s.", "HSE06 single point with band energies (12 atoms, 9 k-points, bands at 5 k-points): 32 s on 16 vCPUs (Intel Xeon).", "r²SCAN+SOC single point with band energies (12 atoms, 25 k-points, with a search for the band edges over many further k-points): 27 s on 16 vCPUs (Intel Xeon).", "r²SCAN+SOC single point with independent-particle optics (12 atoms, 64 k-points, 1,728-point k-mesh for the optics, 374 bands): 17 min on 16 vCPUs (Intel Xeon).", "r²SCAN single point with independent-particle optics (12 atoms, 64 k-points, 1,728-point k-mesh for the optics, 187 bands): 82 s on 16 vCPUs (AMD EPYC).", "r²SCAN single point with independent-particle optics (12 atoms, 49 k-points, 187 bands, k·p interpolation between the k-points): 2.5 min on 4 vCPUs (Intel Xeon).", "Together these used 5.4 vCPU-hours."]}}